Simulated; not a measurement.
{"formula": "W5SiB2", "space_group": "I4/mcm", "property": "electric field gradients and quadrupole couplings", "method": {"name": "r²SCAN", "program": "dft", "known_error": "In our tests on 74 crystals, 83 quadrupole couplings of various elements lay typically 10% from the measured ones, and within 25% four times in five, though small ones can be far off."}, "notes": ["The gradients are for atoms at rest. Vzz is the tensor's principal value of largest size. A coupling is the size of eQVzz/h, for the isotope's tabulated quadrupole moment Q (Stone, IAEA, INDC(NDS)-0833, 2021). A site's number counts its element's sites in the structure's order.", "Spin–orbit coupling is left out, which can move the gradients at and beside W. In our tests it moved some heavy elements' by next to nothing, and Bi's in Bi₂Se₃ by over half.", "We haven't compared a gradient at W1 and W2 with measurement, so the known error doesn't cover it."], "caution": "Some of these results are doubtful; see the notes after them.", "structure": {"cell": {"a": 6.052, "c": 11.012}, "sites": [["W", "4c", 0, 0, 0], ["W", "16l", 0.1617, 0.6617, 0.1405], ["Si", "4a", 0, 0, 0.25], ["B", "8h", 0.3741, 0.8741, 0]], "relaxed_in": "r²SCAN", "starting_structure": "a calculated one from the Alexandria database"}, "values": {"sites": {"W1": {"Vzz_1e21_V_per_m2": 7.97, "asymmetry": 0.0}, "W2": {"Vzz_1e21_V_per_m2": -10.9, "asymmetry": 0.24}, "Si": {"Vzz_1e21_V_per_m2": 1.91, "asymmetry": 0.0}, "B": {"Vzz_1e21_V_per_m2": 0.57, "asymmetry": 0.31, "Vzz_axis": "at right angles to c (towards a neighbouring B)", "isotope": "11B", "quadrupole_coupling_size_MHz": 0.564, "highest_NQR_line_MHz": 0.287}}}, "ground_state": {"method": "r²SCAN", "program": "dft", "energy_above_hull_meV_per_atom": 0, "magnetic_order": "none"}, "notes_on_the_results": {"notes": ["By Löwdin's projections, B's p orbital along the axis of Vzz holds 0.84 electrons, and the two across it 0.95 each on average. These counts move charge from anions to cations, so they compare only between sites with like neighbours, and to about 0.03 electron. In our tests an imbalance of under 0.2 electron followed the gradient poorly.", "At W1, W2 and Si, a coarser mesh of k-points may change the gradient by up to a quarter, or by 0.04 × 10²¹ V/m² where it is small."]}, "run_times": {"this_property": ["r²SCAN single point with electric field gradients (16 atoms, 972 k-points): 9 s on 16 vCPUs (AMD EPYC).", "r²SCAN single point with electric field gradients (16 atoms, 432 k-points): 14 s on 4 vCPUs (AMD EPYC).", "r²SCAN single point (16 atoms, 432 k-points): 25 s on 4 vCPUs (AMD EPYC).", "Together these used 5.0 vCPU-minutes."]}}